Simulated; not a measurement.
{"formula": "Bi2GeS4", "space_group": "Pnma", "property": "effective masses", "method": {"name": "r²SCAN+rVV10 without spin–orbit coupling or phonons, as the bare bands' conductivity masses, averaged over each edge's carriers at 300 K", "program": "The DFT code and BoltzTraP2 26.3.1", "known_error": "Without spin–orbit coupling, masses in compounds of Tl, Pb, Bi, Po or At can be far off, and in our tests on two lead chalcogenides were about four times the measured ones or more."}, "notes": ["A carrier's mass is the harmonic mean over directions.", "The distance to the next band is the least at one k-point, among the states within 0.1 eV of the edge.", "Spin–orbit coupling on its heavy atoms can change the masses markedly.", "Coordinates of k are in the reciprocal axes of the conventional cell.", "The remaining notes are on the crystal's structure and ground state.", "Without spin–orbit coupling, the gap in r²SCAN+rVV10 of a compound of Pb, Bi or Po can be far wider than the real one, as it is in PbTe and Bi₂Te₃.", "With spin–orbit coupling a gap in r²SCAN+rVV10 is usually too narrow, so it needn't be nearer the real one than the gap without."], "caution": "The crystal's structure or ground state is in some doubt; see the notes after the results.", "values": {"electron_mass_mₑ": 0.35, "electron_masses_by_direction_mₑ": {"along b": 0.28, "along c": 0.3, "along a": 0.59}, "electron_density_of_states_mass_mₑ": 0.53, "effective_density_of_conduction_states_at_300_K_per_cm3": 9.6e+18, "conduction_bottom_at": "near k = (0.4, 0, 0)", "distance_to_the_next_conduction_band_eV": 0.0, "hole_mass_mₑ": 1.0, "hole_masses_by_direction_mₑ": {"along b": 0.65, "along c": 1.2, "along a": 1.8}, "hole_density_of_states_mass_mₑ": 1.6, "effective_density_of_valence_states_at_300_K_per_cm3": 5.2e+19, "valence_top_at": "zone-boundary point k = (0, 0, 0.5)", "distance_to_the_next_valence_band_eV": 0.0}, "structure": {"cell": {"a": 11.921, "b": 3.934, "c": 14.656}, "sites": [["Bi", "4c", 0.0642, 0.25, 0.1026], ["Bi", "4c", 0.0893, 0.25, 0.5978], ["Ge", "4c", 0.2247, 0.25, 0.8226], ["S", "4c", 0.0309, 0.25, 0.7844], ["S", "4c", 0.0602, 0.25, 0.408], ["S", "4c", 0.2569, 0.25, 0.2104], ["S", "4c", 0.3509, 0.25, 0.4867]], "relaxed_in": "r²SCAN+rVV10", "starting_structure": "a guess, made by putting other elements into another crystal's structure, and relaxing or resizing it with learned potentials"}, "ground_state": {"method": "r²SCAN+rVV10", "program": "dft", "energy_above_hull_meV_per_atom": 60, "magnetic_order": "none"}, "notes_on_the_results": {"notes": ["The remaining notes are on the crystal's structure and ground state.", "The ground state's band edges weren't searched for again with spin–orbit coupling, so its gap with that may be too wide."]}, "run_times": {"this_property": ["r²SCAN+rVV10 single point with band energies, 6 runs (28 atoms, 12 k-points): from 16 s (bands at 24 k-points) to 2.2 min (bands at 238 k-points) on 16 vCPUs, summing to 7.8 min.", "r²SCAN+rVV10 single point with band energies (28 atoms, 12 k-points, bands at 2 k-points): 29 s on 4 vCPUs (AMD EPYC).", "BoltzTraP2, band interpolation and Boltzmann transport (28 atoms, 8 bands, 599 irreducible k-points): 11 s on 4 vCPUs (AMD EPYC).", "Together these used 2.1 vCPU-hours."]}}